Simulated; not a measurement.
{"material": "amorphous SiO₂/largely crystalline HfO₂ with an oxide layer of 75% Ga and 25% La", "family": "dipole layers between amorphous silica and largely crystalline hafnia", "design": {"dopant": "Ga", "codopant": "La", "share": 25}, "added_cations_1e14_per_cm2": {"Ga": 5.44, "La": 1.81}, "method": "Learned potentials made this structure. NEP89 quenched the two films, and PET-MAD relaxed them, and then, with every mass set to 25 u, melted the middle of the stack at 5000 K, held it at 3200 K for 4.5 ps, cooled it to 1400 K in 9 ps and then to 100 K, and relaxed it. r²SCAN at 500 eV (PAW, Γ point, dipole correction) then relaxed it for up to 12 steps, towards 0.12 eV/Å. Atoms tagged 0 stayed where the potentials put them, and those tagged 2 moved as one body. The undoped stacks' and crystalline oxides' values were calculated beforehand in the DFT code, with the same PAW files. A threshold shift is the vacuum step of a blank, which is the same stack with a layer of HfO₂, less this stack's.", "check_against_measurements": "This method missed its check: for six elements, differences between mean shifts were 0.32 V off, where 0.25 was allowed and predicting no change gives 0.44. That supports a large change's direction, and not its size. The other quantities are unchecked. No measured shift was compared for Ga.", "limits": "There is no silicon channel, gate metal or fixed charge, and the layer was put at the interface by hand. The potentials have no explicit long-range electrostatics. PET-MAD's energies favour large dipoles more than r²SCAN's do, so it probably exaggerates differences between layers. The slab's free faces can set its gap. The melt's height is fixed by an assumed volume for each oxide, which the added thickness mostly repeats.", "note": "This is one small glass. Its step scatters from glass to glass by 0.6 to 1.2 V, depending on the layer, so only the mean of many is a prediction. A state's shares are as the DFT code divides it among the atoms, and another division would give other shares.", "zero_of_the_shifts": "The blank only adds HfO₂ to HfO₂, which should shift nothing, yet its vacuum step lies 0.26 ± 0.05 V from that of the stack with no layer, for an unknown cause. So the zero of these shifts is unsure by about that much, and those from the blank were mostly more negative than the measured ones. This layer's mean shift is negative from the blank and positive from the stack with no layer, so the calculation doesn't show which way it moves a threshold.", "threshold_shift_of_all_cells_V": {"mean": -0.151, "standard_error": 0.07, "cells": 128, "mean_from_the_stack_with_no_layer": 0.114}, "r2SCAN": {"vacuum_step_hafnia_less_silica_eV": -1.958, "slab_gap_eV": 3.475, "highest_filled_state_shares": {"O": 0.94, "Si": 0.01, "Hf": 0.01, "La": 0.02, "Ga": 0.03}, "lowest_empty_state_shares": {"O": 0.45, "Si": 0.0, "Hf": 0.55, "La": 0.0, "Ga": 0.0}, "threshold_shift_V": 1.184, "largest_force_left_eV_per_angstrom": 0.031, "dopants": {"Ga": {"effective_coordination_number": 4.09, "oxygen_bond_angstrom": 1.859, "share_of_its_oxygens_on_Si": 0.33, "share_of_its_oxygens_on_Hf": 0.57}, "La": {"effective_coordination_number": 5.24, "oxygen_bond_angstrom": 2.439, "share_of_its_oxygens_on_Si": 0.1, "share_of_its_oxygens_on_Hf": 0.7}}, "Si_O_Si_bridges": 44, "oxygens_on_one_Si": 8, "O_O_bonds": 0}, "structure_from_the_learned_potentials": {"cell_angstrom": [10.5, 10.5, 29.0], "elements": "O O O O O O Si O O O O Si O Si O O O O O O Si Si O O O Si O O Si Si O O Si O O O Si Si O O O Si O Si O Si O O O O O Si Si Si O O Si Si O Si O Si O Si O O O Si O O O Si O O O Hf O O O Hf Hf Hf O O O Hf Hf O O O O O O O O O O O Hf O O Hf O Hf O Hf O O Hf Hf O O Hf O O Hf Hf Hf O O O O O Hf Hf Hf O O O O O O Hf O O O Hf Hf O O Hf Hf O O La Ga O O La O Ga O Ga O O O O Ga Ga O Ga O O O", "tags": "10001101011011010100010001101011110100110100101110011000110110110010001012112222121121221212222111111221211221212112211222212111121221121112221211111111111111111111", "positions_angstrom": [[9.575, 0.01, 17.654], [0.661, 9.747, 8.309], [6.392, 0.08, 6.044], [7.056, 6.276, 7.934], [1.195, 0.704, 12.873], [6.684, 4.473, 10.001], [3.548, 4.322, 8.556], [3.182, 2.109, 12.058], [1.014, 5.761, 5.686], [2.034, 9.125, 10.607], [7.454, 8.441, 10.895], [2.032, 4.522, 5.985], [3.332, 7.312, 11.646], [6.41, 9.428, 10.076], [0.21, 8.219, 6.191], [8.688, 2.014, 9.573], [8.786, 9.761, 7.034], [3.568, 5.406, 9.744], [6.623, 9.384, 8.459], [3.448, 2.837, 9.203], [7.683, 5.137, 8.865], [3.491, 8.854, 11.307], [4.848, 4.446, 7.587], [6.923, 8.059, 6.109], [3.56, 4.6, 5.333], [10.211, 6.414, 9.698], [5.974, 3.277, 12.379], [0.083, 6.417, 8.098], [1.575, 10.275, 9.569], [8.781, 2.547, 8.059], [9.302, 10.236, 10.846], [2.554, 4.954, 12.22], [2.185, 10.119, 13.554], [3.514, 9.733, 12.701], [0.452, 0.403, 5.931], [0.718, 3.152, 11.856], [10.4, 6.648, 6.488], [6.131, 1.59, 6.612], [0.721, 5.48, 10.537], [9.276, 8.534, 12.972], [1.228, 3.154, 5.536], [0.945, 4.75, 11.99], [7.602, 1.926, 7.171], [0.953, 1.858, 6.497], [10.07, 7.84, 10.466], [5.069, 4.354, 5.98], [8.741, 5.822, 9.847], [4.881, 9.089, 10.501], [8.368, 1.716, 12.206], [2.431, 1.623, 7.107], [10.278, 2.245, 7.551], [1.616, 1.822, 11.755], [8.29, 1.02, 10.787], [3.51, 1.493, 8.299], [5.62, 2.829, 5.66], [5.017, 1.381, 7.765], [9.019, 8.714, 11.334], [6.444, 4.68, 11.63], [8.871, 6.285, 6.001], [3.623, 5.782, 11.326], [1.135, 1.137, 10.338], [7.275, 6.494, 6.342], [5.112, 5.517, 17.254], [10.295, 8.69, 14.249], [2.263, 4.556, 7.597], [8.531, 4.134, 7.927], [6.78, 0.446, 10.517], [10.399, 9.663, 6.864], [6.222, 5.468, 5.588], [3.064, 0.186, 9.108], [1.323, 8.76, 13.737], [7.186, 9.444, 6.923], [2.534, 0.228, 15.04], [4.03, 10.248, 23.654], [3.855, 3.575, 14.788], [9.166, 0.412, 19.483], [9.267, 2.601, 21.653], [7.526, 7.808, 23.609], [7.532, 10.25, 23.657], [5.778, 3.849, 23.237], [5.548, 1.839, 19.135], [7.529, 1.19, 22.132], [5.785, 10.461, 18.295], [7.548, 4.456, 18.101], [4.028, 2.555, 23.604], [3.887, 4.019, 16.655], [4.033, 6.435, 22.131], [9.28, 0.071, 21.843], [8.413, 3.16, 14.45], [4.027, 4.998, 23.662], [7.671, 1.709, 16.447], [2.273, 2.595, 21.652], [0.533, 4.995, 23.667], [9.274, 7.849, 21.651], [5.782, 0.072, 21.84], [7.26, 9.352, 15.784], [0.107, 6.392, 19.952], [3.785, 8.854, 19.365], [0.788, 2.451, 18.309], [7.922, 9.154, 19.713], [3.966, 1.117, 20.032], [5.782, 9.1, 23.229], [5.775, 2.598, 21.649], [0.507, 6.709, 17.069], [7.528, 5.0, 23.666], [9.417, 4.763, 19.41], [7.726, 5.987, 20.095], [0.523, 2.553, 23.607], [9.276, 3.85, 23.241], [3.726, 7.306, 17.832], [5.781, 5.319, 21.847], [7.37, 1.268, 20.024], [7.529, 6.438, 22.137], [0.63, 1.144, 19.951], [9.308, 2.661, 18.672], [2.283, 9.097, 23.23], [0.533, 6.432, 22.134], [5.868, 9.096, 19.708], [0.17, 2.299, 16.331], [2.289, 7.844, 21.645], [7.522, 2.556, 23.61], [4.036, 7.806, 23.602], [9.281, 5.323, 21.854], [1.958, 9.809, 19.27], [4.029, 1.186, 22.129], [2.827, 4.164, 20.0], [0.12, 9.274, 19.811], [3.827, 5.976, 19.87], [9.194, 7.248, 17.921], [0.538, 7.803, 23.601], [1.811, 0.596, 17.704], [2.281, 5.317, 21.844], [9.28, 9.101, 23.234], [2.462, 5.868, 16.944], [0.813, 3.926, 19.854], [0.531, 10.244, 23.66], [6.012, 5.355, 19.153], [8.709, 3.426, 16.536], [5.894, 7.399, 18.686], [2.278, 0.069, 21.841], [0.528, 1.185, 22.134], [2.279, 3.848, 23.237], [2.577, 3.428, 18.13], [5.782, 7.847, 21.645], [7.258, 7.166, 16.458], [0.956, 0.617, 16.001], [10.053, 10.16, 15.071], [4.933, 2.369, 17.244], [5.113, 0.114, 16.0], [4.581, 8.309, 16.436], [9.394, 7.88, 19.683], [10.499, 5.294, 13.17], [7.187, 2.219, 13.444], [10.28, 4.769, 17.528], [10.24, 7.536, 15.394], [5.126, 5.577, 11.828], [7.65, 5.296, 12.475], [8.833, 4.877, 13.778], [8.495, 0.099, 16.2], [1.741, 8.174, 17.916], [4.39, 2.639, 13.299], [4.854, 3.744, 19.543], [5.647, 1.404, 14.054], [8.39, 5.36, 15.546]]}, "structure_after_r2SCAN": {"cell_angstrom": [10.5, 10.5, 29.0], "elements": "O O O O O O Si O O O O Si O Si O O O O O O Si Si O O O Si O O Si Si O O Si O O O Si Si O O O Si O Si O Si O O O O O Si Si Si O O Si Si O Si O Si O Si O O O Si O O O Si O O O Hf O O O Hf Hf Hf O O O Hf Hf O O O O O O O O O O O Hf O O Hf O Hf O Hf O O Hf Hf O O Hf O O Hf Hf Hf O O O O O Hf Hf Hf O O O O O O Hf O O O Hf Hf O O Hf Hf O O La Ga O O La O Ga O Ga O O O O Ga Ga O Ga O O O", "tags": "10001101011011010100010001101011110100110100101110011000110110110010001012112222121121221212222111111221211221212112211222212111121221121112221211111111111111111111", "positions_angstrom": [[9.324, -0.216, 17.318], [0.661, 9.747, 8.309], [6.392, 0.08, 6.044], [7.056, 6.276, 7.934], [1.122, 0.644, 12.74], [6.616, 4.478, 9.921], [3.548, 4.322, 8.556], [3.119, 2.005, 11.839], [1.014, 5.761, 5.686], [2.007, 9.108, 10.57], [7.391, 8.345, 10.798], [2.032, 4.522, 5.985], [3.283, 7.275, 11.634], [6.361, 9.383, 10.048], [0.21, 8.219, 6.191], [8.64, 2.002, 9.569], [8.786, 9.761, 7.034], [3.563, 5.415, 9.73], [6.623, 9.384, 8.459], [3.448, 2.837, 9.203], [7.683, 5.137, 8.865], [3.458, 8.803, 11.25], [4.848, 4.446, 7.587], [6.923, 8.059, 6.109], [3.56, 4.6, 5.333], [10.214, 6.36, 9.673], [5.949, 3.201, 12.209], [0.083, 6.417, 8.098], [1.569, 10.267, 9.534], [8.781, 2.547, 8.059], [9.239, 10.142, 10.681], [2.529, 4.894, 12.188], [2.078, 10.018, 13.386], [3.482, 9.684, 12.642], [0.452, 0.403, 5.931], [0.662, 3.112, 11.814], [10.4, 6.648, 6.488], [6.131, 1.59, 6.612], [0.731, 5.427, 10.492], [9.157, 8.384, 12.798], [1.228, 3.154, 5.536], [0.925, 4.7, 11.944], [7.602, 1.926, 7.171], [0.953, 1.858, 6.497], [10.076, 7.803, 10.376], [5.069, 4.354, 5.98], [8.746, 5.77, 9.867], [4.838, 9.01, 10.438], [8.378, 1.529, 12.184], [2.431, 1.623, 7.107], [10.278, 2.245, 7.551], [1.538, 1.78, 11.643], [8.252, 0.939, 10.724], [3.51, 1.493, 8.299], [5.62, 2.829, 5.66], [5.017, 1.381, 7.765], [8.957, 8.63, 11.184], [6.391, 4.643, 11.541], [8.871, 6.285, 6.001], [3.589, 5.75, 11.316], [1.044, 1.127, 10.231], [7.275, 6.494, 6.342], [4.91, 5.318, 16.941], [10.217, 8.517, 14.018], [2.263, 4.556, 7.597], [8.531, 4.134, 7.927], [6.719, 0.391, 10.522], [10.399, 9.663, 6.864], [6.222, 5.468, 5.588], [3.064, 0.186, 9.108], [1.231, 8.644, 13.477], [7.186, 9.444, 6.923], [2.387, 0.075, 14.889], [3.785, 10.029, 23.288], [3.703, 3.46, 14.483], [8.912, 0.185, 19.131], [9.022, 2.383, 21.286], [7.281, 7.589, 23.242], [7.287, 10.032, 23.291], [5.532, 3.63, 22.87], [5.31, 1.649, 18.758], [7.284, 0.972, 21.765], [5.56, 10.267, 17.93], [7.28, 4.144, 17.869], [3.783, 2.336, 23.238], [3.652, 3.86, 16.34], [3.788, 6.216, 21.764], [9.034, -0.148, 21.477], [8.323, 3.118, 14.232], [3.782, 4.78, 23.296], [7.482, 1.512, 16.033], [2.027, 2.376, 21.285], [0.288, 4.776, 23.3], [9.029, 7.63, 21.285], [5.536, -0.147, 21.473], [7.051, 9.18, 15.401], [-0.148, 6.163, 19.575], [3.548, 8.654, 19.045], [0.561, 2.228, 18.015], [7.661, 8.94, 19.379], [3.752, 0.893, 19.675], [5.537, 8.882, 22.863], [5.53, 2.38, 21.282], [0.274, 6.49, 16.825], [7.282, 4.781, 23.3], [9.164, 4.478, 19.158], [7.497, 5.809, 19.741], [0.278, 2.334, 23.241], [9.031, 3.631, 22.875], [3.499, 7.121, 17.515], [5.536, 5.101, 21.48], [7.114, 1.048, 19.671], [7.284, 6.22, 21.77], [0.378, 0.907, 19.637], [9.072, 2.4, 18.361], [2.038, 8.878, 22.863], [0.288, 6.214, 21.768], [5.609, 8.927, 19.37], [-0.03, 2.114, 16.046], [2.043, 7.625, 21.278], [7.277, 2.338, 23.243], [3.791, 7.587, 23.236], [9.036, 5.104, 21.488], [1.704, 9.579, 18.974], [3.784, 0.967, 21.763], [2.577, 3.978, 19.638], [-0.14, 9.038, 19.474], [3.583, 5.786, 19.531], [8.946, 7.102, 17.554], [0.293, 7.584, 23.235], [1.572, 0.389, 17.441], [2.036, 5.098, 21.478], [9.035, 8.883, 22.868], [2.243, 5.644, 16.674], [0.563, 3.684, 19.57], [0.286, 10.025, 23.294], [5.764, 5.155, 18.832], [8.497, 3.252, 16.287], [5.645, 7.202, 18.382], [2.032, -0.15, 21.474], [0.283, 0.966, 21.768], [2.034, 3.63, 22.87], [2.329, 3.215, 17.804], [5.537, 7.629, 21.278], [6.968, 7.037, 16.147], [0.759, 0.447, 15.742], [9.919, 9.975, 14.804], [4.686, 2.177, 16.895], [4.928, -0.075, 15.634], [4.381, 8.097, 16.121], [9.118, 7.657, 19.321], [10.47, 5.254, 13.108], [7.116, 2.101, 13.299], [10.032, 4.534, 17.287], [10.181, 7.346, 15.122], [5.086, 5.537, 11.838], [7.617, 5.262, 12.337], [8.782, 4.836, 13.638], [8.303, -0.096, 15.827], [1.513, 7.961, 17.621], [4.339, 2.534, 13.041], [4.584, 3.541, 19.206], [5.543, 1.288, 13.799], [8.241, 5.262, 15.386]]}, "run_times": ["melt and quench of 2 cells with the learned potential PET-MAD, 64 runs (164 atoms): 2,254 to 5,695 s each on 4 vCPUs (AMD EPYC, Intel Xeon).", "r²SCAN relaxation, 128 runs (164 atoms): 129 to 1,368 s each on 16 vCPUs (AMD EPYC, Intel Xeon).", "HSE06 single point, 4 runs (164 atoms): 398 to 776 s each on 16 vCPUs (AMD EPYC)."]}